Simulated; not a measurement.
{"formula": "Mg(NH3)(H5BN)2", "space_group": "P2_1/c", "property": "Bader charges", "method": {"name": "r²SCAN+rVV10, with Bader's analysis of the density", "program": "our DFT code", "known_error": "In our tests on over 100 crystals, our DFT code's and VASP's mean charges of an element differed by 0.01 e in the median, and by about 0.3 e at most, in perchlorates, where our DFT code's match a calculation with all the electrons."}, "notes": ["Sites are numbered by element in the order of the structure's list, and are given only where an element's atoms differ by 0.05 e or more.", "A Bader charge is not an oxidation state: in a salt it's usually smaller, and in an alloy it also counts how the atoms share the space.", "Our own script averages the atoms' charges, and gives any maximum of the density on a bond between two like atoms of a non-metal or metalloid to those atoms.", "The remaining notes are on the crystal's structure and ground state.", "The gap in r²SCAN+rVV10 is typically 20 to 30% too narrow, by our tests."], "structure": {"cell": {"a": 7.816, "b": 8.923, "c": 8.526, "beta": 95.29}, "sites": [["N", "4e", 0.0322, 0.0038, 0.2164], ["N", "4e", 0.3311, 0.6081, 0.9724], ["N", "4e", 0.414, 0.1241, 0.165], ["H", "4e", -0.0023, 0.0802, 0.1305], ["H", "4e", 0.0118, 0.0584, 0.318], ["H", "4e", 0.0577, 0.6995, 0.9955], ["H", "4e", 0.0583, 0.0788, 0.7943], ["H", "4e", 0.2197, 0.7175, 0.1868], ["H", "4e", 0.2608, 0.1561, 0.6718], ["H", "4e", 0.2448, 0.6492, 0.498], ["H", "4e", 0.3158, 0.507, 0.0253], ["H", "4e", 0.2743, 0.224, 0.3702], ["H", "4e", 0.3985, 0.1451, 0.0472], ["H", "4e", 0.4548, 0.6384, 0.0056], ["H", "4e", 0.4758, 0.1624, 0.8163], ["H", "4e", 0.4578, 0.6056, 0.3112], ["Mg", "4e", 0.2917, 0.5712, 0.7283], ["B", "4e", 0.2083, 0.7228, 0.0401], ["B", "4e", 0.3531, 0.2375, 0.7582]], "relaxed_in": "r²SCAN+rVV10", "starting_structure": "a calculated one from the Materials Project"}, "values": {"mean_charges_e": {"N": -1.45, "H": -0.1, "Mg": 1.72, "B": 1.94}, "charges_of_unlike_sites_e": {"N1": -1.26, "N2": -1.55, "N3": -1.56, "H1": 0.41, "H2": 0.42, "H3": -0.64, "H4": 0.42, "H5": -0.69, "H6": -0.65, "H7": -0.69, "H8": 0.38, "H9": -0.66, "H10": 0.4, "H11": 0.38, "H12": -0.7, "H13": 0.38}, "mean_basin_volumes_Å3": {"N": 16.1, "H": 6.8, "Mg": 5.3, "B": 2.9}}, "ground_state": {"method": "r²SCAN+rVV10", "program": "our DFT code", "energy_above_hull_meV_per_atom": 13, "magnetic_order": "none"}, "run_times": {"this_property": ["Our DFT code, r²SCAN+rVV10 single point with Bader charges (76 atoms, 72 k-points): 30 s on 16 vCPUs (AMD EPYC)."]}}